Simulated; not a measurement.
{"formula": "Y3Ni8Ag", "space_group": "R3m", "property": "magnetic ground state among collinear orders", "method": {"name": "r²SCAN", "program": "dft", "known_error": "On metals of V to Ni other than oxides and halides in our tests, it told rightly whether a magnet has a net moment or is an antiferromagnet in 82 of 96, made strong magnets' net moments 14% too large on average, and gave moments to 13 of 22 that have no magnetic order. Its competing phases and elements may have used any of our builds. Put on one zero, their energies agreed within 0.13 meV per atom in nine of ten, but about one magnetic run in fifty ended in another state."}, "notes": ["The moments are spins alone, and a site's is that within a sphere whose radius is about 0.4 of its atom's shortest bond.", "A label such as Y1 counts that element's sites, in the structure's order.", "Moments that are too large can reverse the polarisation's sign, as they do in iron.", "In our tests r²SCAN made most magnetic metals' net moments too large, a few by over half. A weak moment can be several times too large, and even a large one may not be real."], "caution": "Some of these results are doubtful; see the notes after them.", "values": {"magnetic_order": "ferromagnetic", "kind_of_order_is_decided_in_this_method": false, "net_moment_μB_per_formula_unit": 0.97, "magnetisation_T": 0.065, "site_moments_μB": {"Y1": -0.04, "Y2": -0.04, "Y3": -0.04, "Ni1": 0.21, "Ni2": 0.17, "Ni3": 0.16, "Ni4": 0.18}, "spin_polarisation_at_fermi_level_percent": -37, "list_of_orders": [{"order": "parallel spins", "energy_meV_per_magnetic_atom": 0}, {"order": "no moments", "energy_meV_per_magnetic_atom": 1.7}]}, "structure": {"cell": {"a": 4.962, "c": 24.445}, "sites": [["Y", "3a", 0, 0, 0], ["Y", "3a", 0, 0, 0.1297], ["Y", "3a", 0, 0, 0.5152], ["Ni", "3a", 0, 0, 0.3188], ["Ni", "3a", 0, 0, 0.819], ["Ni", "9b", 0.1675, 0.8325, 0.4022], ["Ni", "9b", 0.1687, 0.8313, 0.9024], ["Ag", "3a", 0, 0, 0.6352]], "relaxed_in": "r²SCAN", "starting_structure": "a calculated one from the Alexandria database"}, "ground_state": {"method": "r²SCAN", "program": "dft", "energy_above_hull_meV_per_atom": 18}, "notes_on_the_results": {"notes": ["By their coarse meshes of k-points, the list's energies can be several meV off.", "The polarisation is averaged over about 0.1 eV, and is negative since it favours the minority spin.", "The magnetic order is undecided, since the lowest states are too close to rank with confidence. One of them has no moments, and the values are for another. DFT often gives a metal weak moments that the real one lacks, so this one's may not be real.", "This is the lowest state found from eight collinear starts. The list's distances and energies, per Ni, are from rougher runs with fewer k-points, on the structure relaxed from parallel spins. With the full k-points, and relaxed only where that promised a gain, the best other state lies 1.5 meV per Ni higher."]}}